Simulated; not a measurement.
{"formula": "Ho2Te4O11", "space_group": "C2/c", "property": "infrared spectrum", "method": {"name": "r²SCAN, from the harmonic vibrations at Γ and the Born charges", "program": "our DFT code", "known_error": "In our tests of r²SCAN on 200 measured infrared and Raman lines of 41 crystals, half of the frequencies were within 1.6% and nine in ten within 7%, soft ones worst, but no intensity was compared with a measurement; none of those tests used our PAW files with 4f in the core."}, "notes": ["By symmetry, the optical modes are 25Ag + 26Bg, seen in Raman spectra alone; and 24Au + 24Bu, seen in infrared spectra alone.", "Only a few kinds of bond are examined in naming a mode's motion, so it may also stretch others.", "The lines are at their harmonic, transverse frequencies. Stability away from Γ wasn't calculated. Intensities are areas, averaged over directions and for a mole of the formula as it's written. A relative one has the largest as 100, and is null where symmetry forbids the line. Brackets give the direction of the field that is absorbed. Only the main shares of the kinetic energy are given.", "The values leave out spin–orbit coupling.", "The remaining notes are on the crystal's structure and ground state.", "Ho is calculated as trivalent, with its 4f electrons held in the core, so their moment and levels are left out. Its PAW file is pslibrary's, regenerated with an added f projector that was set by agreement with VASP.", "The gap in r²SCAN is usually too narrow, but the 4f levels that are left out, above all Pr's and Tb's, can really lie inside a wide gap, and make the real one narrower still.", "The ground state's values with spin–orbit coupling are our DFT code's without it, plus the changes that VASP finds in r²SCAN, since our DFT code can't add it with our PAW files that hold 4f electrons in the core."], "caution": "Some of these results are doubtful; see the notes after them.", "structure": {"cell": {"a": 12.348, "b": 5.107, "c": 16.091, "beta": 105.7}, "sites": [["Ho", "8f", 0.1185, 0.2485, 0.0363], ["Te", "8f", 0.1213, 0.2202, 0.698], ["Te", "8f", 0.1285, 0.219, 0.3747], ["O", "4e", 0, 0.6513, 0.25], ["O", "8f", 0.0236, 0.0806, 0.5949], ["O", "8f", 0.0702, 0.3914, 0.4557], ["O", "8f", 0.1467, 0.4433, 0.1664], ["O", "8f", 0.208, 0.0461, 0.947], ["O", "8f", 0.2464, 0.0629, 0.6257]], "relaxed_in": "r²SCAN", "starting_structure": "a measured one from the Crystallography Open Database"}, "values": {"infrared_active_lines": 48, "strongest_line_cm-1": 555, "its_intensity_km_per_mol": 1733, "total_intensity_km_per_mol": 14730, "highest_polar_longitudinal_frequency_cm-1": 817, "lines": [{"frequency_cm-1": 40, "symmetry": "Bu (⊥ b)", "relative_intensity": 0, "raman_active": false, "kinetic_energy": "Te 41%, Ho 39%, O 19%"}, {"frequency_cm-1": 40, "symmetry": "Au (∥ b)", "relative_intensity": 0, "raman_active": false, "kinetic_energy": "Te 45%, Ho 40%, O 16%"}, {"frequency_cm-1": 58, "symmetry": "Bg", "relative_intensity": null, "raman_active": true, "kinetic_energy": "Te 77%, O 16%", "motion": "shifts Te₂O₅ groups"}, {"frequency_cm-1": 61, "symmetry": "Au (∥ b)", "relative_intensity": 0, "raman_active": false, "kinetic_energy": "Ho 45%, Te 40%, O 16%"}, {"frequency_cm-1": 72, "symmetry": "Bu (⊥ b)", "relative_intensity": 23, "raman_active": false, "kinetic_energy": "Te 62%, Ho 23%"}, {"frequency_cm-1": 82, "symmetry": "Bg", "relative_intensity": null, "raman_active": true, "kinetic_energy": "Te 42%, O 40%, Ho 19%"}, {"frequency_cm-1": 84, "symmetry": "Ag", "relative_intensity": null, "raman_active": true, "kinetic_energy": "Te 53%, Ho 26%, O 21%"}, {"frequency_cm-1": 92, "symmetry": "Ag", "relative_intensity": null, "raman_active": true, "kinetic_energy": "Te 70%, O 17%"}, {"frequency_cm-1": 95, "symmetry": "Bg", "relative_intensity": null, "raman_active": true, "kinetic_energy": "Te 44%, Ho 38%, O 18%"}, {"frequency_cm-1": 101, "symmetry": "Bg", "relative_intensity": null, "raman_active": true, "kinetic_energy": "Te 51%, Ho 34%, O 15%"}, {"frequency_cm-1": 106, "symmetry": "Bu (⊥ b)", "relative_intensity": 17, "raman_active": false, "kinetic_energy": "Te 54%, O 36%"}, {"frequency_cm-1": 106, "symmetry": "Ag", "relative_intensity": null, "raman_active": true, "kinetic_energy": "Te 40%, O 32%, Ho 28%"}, {"frequency_cm-1": 115, "symmetry": "Ag", "relative_intensity": null, "raman_active": true, "kinetic_energy": "Ho 41%, Te 38%, O 21%"}, {"frequency_cm-1": 117, "symmetry": "Au (∥ b)", "relative_intensity": 0, "raman_active": false, "kinetic_energy": "Te 43%, Ho 33%, O 24%"}, {"frequency_cm-1": 118, "symmetry": "Ag", "relative_intensity": null, "raman_active": true, "kinetic_energy": "Ho 43%, Te 33%, O 24%"}, {"frequency_cm-1": 119, "symmetry": "Bg", "relative_intensity": null, "raman_active": true, "kinetic_energy": "Te 46%, Ho 32%, O 22%"}, {"frequency_cm-1": 119, "symmetry": "Bu (⊥ b)", "relative_intensity": 5, "raman_active": false, "kinetic_energy": "Te 58%, O 23%, Ho 20%"}, {"frequency_cm-1": 126, "symmetry": "Au (∥ b)", "relative_intensity": 7, "raman_active": false, "kinetic_energy": "Te 65%, Ho 18%, O 17%", "motion": "shifts Te₂O₅ groups"}, {"frequency_cm-1": 133, "symmetry": "Bg", "relative_intensity": null, "raman_active": true, "kinetic_energy": "Te 65%, Ho 23%"}, {"frequency_cm-1": 134, "symmetry": "Ag", "relative_intensity": null, "raman_active": true, "kinetic_energy": "Te 49%, Ho 39%"}, {"frequency_cm-1": 136, "symmetry": "Au (∥ b)", "relative_intensity": 2, "raman_active": false, "kinetic_energy": "Te 76%, O 15%"}, {"frequency_cm-1": 142, "symmetry": "Bg", "relative_intensity": null, "raman_active": true, "kinetic_energy": "O 48%, Te 32%, Ho 20%"}, {"frequency_cm-1": 152, "symmetry": "Bu (⊥ b)", "relative_intensity": 30, "raman_active": false, "kinetic_energy": "O 37%, Ho 34%, Te 29%"}, {"frequency_cm-1": 154, "symmetry": "Bg", "relative_intensity": null, "raman_active": true, "kinetic_energy": "Ho 48%, Te 32%, O 20%"}, {"frequency_cm-1": 158, "symmetry": "Ag", "relative_intensity": null, "raman_active": true, "kinetic_energy": "Te 60%, O 31%"}, {"frequency_cm-1": 159, "symmetry": "Au (∥ b)", "relative_intensity": 4, "raman_active": false, "kinetic_energy": "Ho 44%, Te 42%"}, {"frequency_cm-1": 163, "symmetry": "Bu (⊥ b)", "relative_intensity": 13, "raman_active": false, "kinetic_energy": "Te 59%, O 26%, Ho 15%"}, {"frequency_cm-1": 163, "symmetry": "Ag", "relative_intensity": null, "raman_active": true, "kinetic_energy": "Ho 43%, Te 33%, O 24%"}, {"frequency_cm-1": 168, "symmetry": "Bu (⊥ b)", "relative_intensity": 24, "raman_active": false, "kinetic_energy": "Ho 45%, O 31%, Te 24%"}, {"frequency_cm-1": 169, "symmetry": "Au (∥ b)", "relative_intensity": 10, "raman_active": false, "kinetic_energy": "O 50%, Te 30%, Ho 21%"}, {"frequency_cm-1": 171, "symmetry": "Bg", "relative_intensity": null, "raman_active": true, "kinetic_energy": "Ho 51%, Te 36%"}, {"frequency_cm-1": 172, "symmetry": "Ag", "relative_intensity": null, "raman_active": true, "kinetic_energy": "Te 45%, Ho 37%, O 18%"}, {"frequency_cm-1": 178, "symmetry": "Bg", "relative_intensity": null, "raman_active": true, "kinetic_energy": "Te 57%, O 26%, Ho 17%"}, {"frequency_cm-1": 185, "symmetry": "Au (∥ b)", "relative_intensity": 0, "raman_active": false, "kinetic_energy": "Te 51%, O 41%"}, {"frequency_cm-1": 189, "symmetry": "Bu (⊥ b)", "relative_intensity": 30, "raman_active": false, "kinetic_energy": "O 43%, Te 35%, Ho 22%"}, {"frequency_cm-1": 190, "symmetry": "Ag", "relative_intensity": null, "raman_active": true, "kinetic_energy": "Te 68%, O 22%"}, {"frequency_cm-1": 193, "symmetry": "Au (∥ b)", "relative_intensity": 1, "raman_active": false, "kinetic_energy": "O 63%, Te 23%"}, {"frequency_cm-1": 202, "symmetry": "Bu (⊥ b)", "relative_intensity": 10, "raman_active": false, "kinetic_energy": "O 76%, Te 21%"}, {"frequency_cm-1": 205, "symmetry": "Bg", "relative_intensity": null, "raman_active": true, "kinetic_energy": "O 75%, Te 22%", "motion": "bends Te₂O₅ groups"}, {"frequency_cm-1": 210, "symmetry": "Bu (⊥ b)", "relative_intensity": 3, "raman_active": false, "kinetic_energy": "O 70%, Te 19%"}, {"frequency_cm-1": 213, "symmetry": "Au (∥ b)", "relative_intensity": 3, "raman_active": false, "kinetic_energy": "O 57%, Te 27%, Ho 15%"}, {"frequency_cm-1": 227, "symmetry": "Ag", "relative_intensity": null, "raman_active": true, "kinetic_energy": "O 88%"}, {"frequency_cm-1": 238, "symmetry": "Bg", "relative_intensity": null, "raman_active": true, "kinetic_energy": "O 93%"}, {"frequency_cm-1": 241, "symmetry": "Bg", "relative_intensity": null, "raman_active": true, "kinetic_energy": "O 92%"}, {"frequency_cm-1": 242, "symmetry": "Au (∥ b)", "relative_intensity": 16, "raman_active": false, "kinetic_energy": "O 88%"}, {"frequency_cm-1": 246, "symmetry": "Ag", "relative_intensity": null, "raman_active": true, "kinetic_energy": "O 95%"}, {"frequency_cm-1": 256, "symmetry": "Bu (⊥ b)", "relative_intensity": 33, "raman_active": false, "kinetic_energy": "O 86%", "motion": "turns TeO₃ groups"}, {"frequency_cm-1": 263, "symmetry": "Ag", "relative_intensity": null, "raman_active": true, "kinetic_energy": "O 84%"}, {"frequency_cm-1": 271, "symmetry": "Au (∥ b)", "relative_intensity": 2, "raman_active": false, "kinetic_energy": "O 75%, Te 16%"}, {"frequency_cm-1": 284, "symmetry": "Bu (⊥ b)", "relative_intensity": 43, "raman_active": false, "kinetic_energy": "O 81%, Te 19%", "motion": "bends TeO₃ groups"}, {"frequency_cm-1": 294, "symmetry": "Bg", "relative_intensity": null, "raman_active": true, "kinetic_energy": "O 85%", "motion": "bends Te₂O₅ groups"}, {"frequency_cm-1": 295, "symmetry": "Au (∥ b)", "relative_intensity": 0, "raman_active": false, "kinetic_energy": "O 89%", "motion": "bends TeO₃ groups"}, {"frequency_cm-1": 302, "symmetry": "Bu (⊥ b)", "relative_intensity": 30, "raman_active": false, "kinetic_energy": "O 90%"}, {"frequency_cm-1": 303, "symmetry": "Ag", "relative_intensity": null, "raman_active": true, "kinetic_energy": "O 90%", "motion": "turns TeO₃ groups"}, {"frequency_cm-1": 307, "symmetry": "Ag", "relative_intensity": null, "raman_active": true, "kinetic_energy": "O 89%"}, {"frequency_cm-1": 314, "symmetry": "Bg", "relative_intensity": null, "raman_active": true, "kinetic_energy": "O 91%", "motion": "stretches Ho–O"}, {"frequency_cm-1": 321, "symmetry": "Bu (⊥ b)", "relative_intensity": 38, "raman_active": false, "kinetic_energy": "O 92%", "motion": "bends Te₂O₅ groups"}, {"frequency_cm-1": 327, "symmetry": "Bg", "relative_intensity": null, "raman_active": true, "kinetic_energy": "O 95%"}, {"frequency_cm-1": 327, "symmetry": "Au (∥ b)", "relative_intensity": 0, "raman_active": false, "kinetic_energy": "O 92%"}, {"frequency_cm-1": 359, "symmetry": "Bu (⊥ b)", "relative_intensity": 8, "raman_active": false, "kinetic_energy": "O 97%"}, {"frequency_cm-1": 365, "symmetry": "Au (∥ b)", "relative_intensity": 9, "raman_active": false, "kinetic_energy": "O 92%"}, {"frequency_cm-1": 365, "symmetry": "Ag", "relative_intensity": null, "raman_active": true, "kinetic_energy": "O 89%"}, {"frequency_cm-1": 373, "symmetry": "Au (∥ b)", "relative_intensity": 9, "raman_active": false, "kinetic_energy": "O 96%"}, {"frequency_cm-1": 375, "symmetry": "Bu (⊥ b)", "relative_intensity": 4, "raman_active": false, "kinetic_energy": "O 97%", "motion": "bends Te₂O₅ groups"}, {"frequency_cm-1": 376, "symmetry": "Ag", "relative_intensity": null, "raman_active": true, "kinetic_energy": "O 96%", "motion": "bends Te₂O₅ groups"}, {"frequency_cm-1": 377, "symmetry": "Bg", "relative_intensity": null, "raman_active": true, "kinetic_energy": "O 96%", "motion": "bends Te₂O₅ groups"}, {"frequency_cm-1": 387, "symmetry": "Au (∥ b)", "relative_intensity": 9, "raman_active": false, "kinetic_energy": "O 89%", "motion": "stretches Ho–O"}, {"frequency_cm-1": 391, "symmetry": "Ag", "relative_intensity": null, "raman_active": true, "kinetic_energy": "O 93%", "motion": "stretches Ho–O"}, {"frequency_cm-1": 394, "symmetry": "Bg", "relative_intensity": null, "raman_active": true, "kinetic_energy": "O 94%", "motion": "stretches Ho–O"}, {"frequency_cm-1": 421, "symmetry": "Ag", "relative_intensity": null, "raman_active": true, "kinetic_energy": "O 98%", "motion": "bends TeO₃ groups"}, {"frequency_cm-1": 423, "symmetry": "Bg", "relative_intensity": null, "raman_active": true, "kinetic_energy": "O 98%", "motion": "bends TeO₃ groups"}, {"frequency_cm-1": 424, "symmetry": "Bu (⊥ b)", "relative_intensity": 17, "raman_active": false, "kinetic_energy": "O 95%", "motion": "bends TeO₃ groups"}, {"frequency_cm-1": 430, "symmetry": "Au (∥ b)", "relative_intensity": 1, "raman_active": false, "kinetic_energy": "O 96%", "motion": "bends TeO₃ groups"}, {"frequency_cm-1": 445, "symmetry": "Bg", "relative_intensity": null, "raman_active": true, "kinetic_energy": "O 95%", "motion": "bends TeO₃ groups"}, {"frequency_cm-1": 445, "symmetry": "Ag", "relative_intensity": null, "raman_active": true, "kinetic_energy": "O 95%", "motion": "bends TeO₃ groups"}, {"frequency_cm-1": 472, "symmetry": "Bu (⊥ b)", "relative_intensity": 0, "raman_active": false, "kinetic_energy": "O 98%", "motion": "bends TeO₃ groups"}, {"frequency_cm-1": 472, "symmetry": "Au (∥ b)", "relative_intensity": 8, "raman_active": false, "kinetic_energy": "O 98%", "motion": "bends TeO₃ groups"}, {"frequency_cm-1": 555, "symmetry": "Bu (⊥ b)", "relative_intensity": 100, "raman_active": false, "kinetic_energy": "O 96%", "motion": "stretches Te–O antisymmetrically"}, {"frequency_cm-1": 577, "symmetry": "Bg", "relative_intensity": null, "raman_active": true, "kinetic_energy": "O 96%", "motion": "stretches Te–O antisymmetrically"}, {"frequency_cm-1": 607, "symmetry": "Bu (⊥ b)", "relative_intensity": 56, "raman_active": false, "kinetic_energy": "O 91%", "motion": "stretches Te–O"}, {"frequency_cm-1": 610, "symmetry": "Au (∥ b)", "relative_intensity": 82, "raman_active": false, "kinetic_energy": "O 91%", "motion": "stretches Te–O antisymmetrically"}, {"frequency_cm-1": 616, "symmetry": "Ag", "relative_intensity": null, "raman_active": true, "kinetic_energy": "O 92%", "motion": "stretches Te–O antisymmetrically"}, {"frequency_cm-1": 628, "symmetry": "Bg", "relative_intensity": null, "raman_active": true, "kinetic_energy": "O 93%", "motion": "stretches Te–O antisymmetrically"}, {"frequency_cm-1": 663, "symmetry": "Bu (⊥ b)", "relative_intensity": 37, "raman_active": false, "kinetic_energy": "O 90%", "motion": "stretches Te–O antisymmetrically"}, {"frequency_cm-1": 669, "symmetry": "Au (∥ b)", "relative_intensity": 32, "raman_active": false, "kinetic_energy": "O 89%", "motion": "stretches Te–O antisymmetrically"}, {"frequency_cm-1": 681, "symmetry": "Bg", "relative_intensity": null, "raman_active": true, "kinetic_energy": "O 90%", "motion": "stretches Te–O antisymmetrically"}, {"frequency_cm-1": 684, "symmetry": "Ag", "relative_intensity": null, "raman_active": true, "kinetic_energy": "O 90%", "motion": "stretches Te–O antisymmetrically"}, {"frequency_cm-1": 687, "symmetry": "Bu (⊥ b)", "relative_intensity": 36, "raman_active": false, "kinetic_energy": "O 91%", "motion": "stretches Te–O antisymmetrically"}, {"frequency_cm-1": 698, "symmetry": "Au (∥ b)", "relative_intensity": 7, "raman_active": false, "kinetic_energy": "O 91%", "motion": "stretches Te–O"}, {"frequency_cm-1": 704, "symmetry": "Bg", "relative_intensity": null, "raman_active": true, "kinetic_energy": "O 91%", "motion": "stretches Te–O antisymmetrically"}, {"frequency_cm-1": 705, "symmetry": "Ag", "relative_intensity": null, "raman_active": true, "kinetic_energy": "O 91%", "motion": "stretches Te–O antisymmetrically"}, {"frequency_cm-1": 743, "symmetry": "Bu (⊥ b)", "relative_intensity": 36, "raman_active": false, "kinetic_energy": "O 93%", "motion": "stretches Te–O"}, {"frequency_cm-1": 757, "symmetry": "Au (∥ b)", "relative_intensity": 43, "raman_active": false, "kinetic_energy": "O 92%", "motion": "stretches Te–O"}, {"frequency_cm-1": 758, "symmetry": "Ag", "relative_intensity": null, "raman_active": true, "kinetic_energy": "O 93%", "motion": "stretches Te–O"}, {"frequency_cm-1": 773, "symmetry": "Bu (⊥ b)", "relative_intensity": 3, "raman_active": false, "kinetic_energy": "O 92%", "motion": "stretches Te–O"}, {"frequency_cm-1": 774, "symmetry": "Bg", "relative_intensity": null, "raman_active": true, "kinetic_energy": "O 93%", "motion": "stretches Te–O"}, {"frequency_cm-1": 785, "symmetry": "Au (∥ b)", "relative_intensity": 7, "raman_active": false, "kinetic_energy": "O 91%", "motion": "stretches Te–O"}, {"frequency_cm-1": 790, "symmetry": "Ag", "relative_intensity": null, "raman_active": true, "kinetic_energy": "O 93%", "motion": "stretches Te–O"}, {"frequency_cm-1": 792, "symmetry": "Bg", "relative_intensity": null, "raman_active": true, "kinetic_energy": "O 92%", "motion": "stretches Te–O"}]}, "ground_state": {"method": "r²SCAN", "program": "our DFT code", "energy_above_hull_meV_per_atom": 0, "magnetic_order_without_4f_moments": "none"}, "notes_on_the_results": {"notes": ["The second strongest line, at 610 cm⁻¹, is 82% as strong as the strongest, so a small error could make them change places.", "The Born charges, as means over directions and each element's atoms, are 4.30 for Ho, 4.00 for Te and −2.24 for O. A line's dipole needn't follow from the mean Born charges, since their principal values run from 2.64 to 6.31 for Te and from −5.13 to −1.11 for O."]}, "run_times": {"this_property": ["Our DFT code, r²SCAN DFPT Γ-point phonons, permittivity and Born charges with their ground state (34 atoms, 25 k-points, 192-point k-mesh for the field's response in a reduced basis): 53 min on 16 vCPUs (AMD EPYC)."]}}